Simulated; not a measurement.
{"formula": "Cu6InO8", "space_group": "Fm-3m", "property": "vacancy", "of": {"defect": "In vacancy", "ends_as": "Cu on In's site beside a vacancy of Cu", "charge": 0}, "method": {"name": "r²SCAN supercell, relaxed in a fixed cell", "program": "dft", "known_error": "In 25 pure metals the vacancy's energy was 0.3 eV from the measured one on average and up to 1.1 eV off; no alloy or metallic compound was checked, and of magnetic compounds only two oxides, whose O vacancies were 0.3 and 0.9 eV too high."}, "notes": ["It is in a ferrimagnetic supercell of 90 atoms that repeats every 11.2 Å.", "In the compound the chemical potential of In is at most its element's, and wherever it is lower, the vacancy costs less by as much.", "The remaining notes are on the crystal's structure and ground state.", "Without a U, r²SCAN can turn an insulating oxide or halide with moments into a metal.", "r²SCAN can give a metal moments that are too large, or that the real one lacks, and can choose the wrong order."], "caution": "The crystal's structure or ground state is in some doubt; see the notes after the results.", "structure": {"cell": {"a": 9.143}, "sites": [["Cu", "24d", 0, 0.25, 0.25], ["In", "4a", 0, 0, 0], ["O", "32f", 0.1425, 0.1425, 0.1425]], "relaxed_in": "r²SCAN", "starting_structure": "a calculated one from the Materials Project"}, "values": {"formation_energy_with_its_atom_put_in_its_element_eV": 6.59, "the_same_with_no_atom_moved_eV": 7.73, "element_as": "tetragonal In (space group I4/mmm)", "change_of_net_moment_muB": null}, "ground_state": {"method": "r²SCAN", "program": "dft", "energy_above_hull_meV_per_atom": 15, "magnetic_order": "ferrimagnetic"}, "notes_on_the_results": {"notes": ["Relaxing moves the nearest atoms: 8 O by between 0.21 Å inwards and 0.03 Å outwards. One Cu atom moves into the empty site and leaves its own, so the defect is an antisite beside a vacancy of Cu. The distances that shorten by 0.4 Å or more, to under 3.6 Å, are 2 Cu–O from 5.23 to 2.17 Å, 4 Cu–O from 3.95 to 2.30 Å, 1 Cu–Cu from 6.47 to 3.21 Å, 4 Cu–Cu from 5.60 to 3.23 Å, 2 Cu–Cu from 4.57 to 3.26 Å and 1 O–O from 3.66 to 3.23 Å.", "It changes the crystal's net moment by −4.50 μB. The supercell loses most of its net moment, so a lone defect's effect on the moment may be very different. A state with another net moment lies within 0.01 eV of this one, so its moment is unsure.", "A learned potential (PET-OMat) gave DFT its first guess, and found no other low minimum by pushing the atoms around this vacancy. The potential also relaxed nearby atoms of other elements into the empty site. Only its lowest result was a further starting structure for DFT, with one Cu moved in from 3.2 Å away. That led to the lowest form. No run began with a new bond between the anions around the site that the Cu left, which might lower the form with the moved Cu. A form with the site still empty could persist behind a barrier, which wasn't calculated. Such a search can miss a still lower form. Also relaxed: the same site from its first guess, 0.76 eV higher (its largest move is Cu's 0.05 Å).", "The remaining notes are on the crystal's structure and ground state.", "In its magnetic order, a distortion strains the crystal by up to 0.2% and shifts atoms by up to 0.03 Å, which is averaged out in the structure that is given."]}, "run_times": {"this_property": ["The learned potential PET-OMat, relaxations of a supercell with a vacancy (89 atoms, 1 defect position): 44 s on 16 vCPUs (AMD EPYC).", "r²SCAN relaxation in a fixed cell (89 atoms, 16 k-points, spin-polarised, 4 steps): 83 s on 16 vCPUs (AMD EPYC).", "r²SCAN single point, 2 runs (15 atoms, spin-polarised): 26 s (96 k-points) and 83 s (810 k-points) on 4 vCPUs (Intel Xeon 6975P-C).", "r²SCAN single point, 3 runs (89 atoms, 16 k-points, spin-polarised): 2.8 to 6.7 min each on 16 vCPUs (Intel Xeon), summing to 13 min.", "r²SCAN single point (89 atoms, 135 k-points, spin-polarised): 21 min on 32 vCPUs (Intel Xeon).", "r²SCAN single point, 2 runs (89 atoms, spin-polarised): 60 s (16 k-points) and 5.2 min (135 k-points) on 16 vCPUs (AMD EPYC).", "r²SCAN relaxation in a fixed cell, 3 runs (16 k-points, spin-polarised): from 2.9 min (90 atoms, 5 steps) to 3.8 min (89 atoms, 5 steps) on 16 vCPUs, summing to 9.7 min.", "Together these used 20 vCPU-hours.", "Its runs, timed or not, include those on the perfect crystal, but not any shared ones behind its element's energy.", "Besides those, the learned potential PET-OMat, relaxations with an atom of another element moved into the empty site: 11 min on 16 vCPUs (Intel Xeon), for 64 vacancies at once."]}}